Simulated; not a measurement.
{"subject": "Segregation of Ru to the coincidence interface of Cu(111) with bcc Ta(110)", "series": ["Guests at the coincidence interface of Cu(111) with bcc Ta(110), in which the guest changes", "Ru at the interfaces of Cu (fcc), in which the other material or the faces that meet changes"], "method": "Plane-wave PAW r²SCAN, at a cutoff of 450 eV, with no spin–orbit coupling, zero-point energy or entropy. The periodic cell has 138 sites and one guest for every 0.78 nm² of the interface, 8.8 Å from its images. Its size is fixed, and its second interface, whose atoms are held, is 14.7 Å away across the Cu. The learned potential PET-MAD proposed forms at the interface from 43 starts. r²SCAN relaxed 7 of those forms, mostly the likeliest to be lowest. The perfect crystal, in a cell of 108 sites, was searched likewise. The starts had the guest both on sites and in holes, and an atom that it replaces goes to the perfect crystal. A guest beside a vacancy wasn't tried, and a large one may lie lower there. Nor was it tried on the sites of the Ta or inside that, where it may lie lower. Relaxations ran to 0.015 eV/Å, looser than the program's default, on 5 k-points with a Gaussian smearing of 0.25 eV. Each energy is a single point on 31 k-points, at a smearing of 0.15 eV, with a search for lower electronic states, extrapolated to no smearing. In those the program solves a few k-points and interpolates to the rest, which isn't its default, and the search's trials take a coarser mesh. The other cells' meshes are about as dense. The other methods are such single points on r²SCAN's lowest structures, scaled to their own volume of Cu: PBEsol (360 eV, lengths × 0.9964) and RPBE (360 eV, lengths × 1.0269). Neighbours are an element's atoms up to 1.25 times as far as its nearest. A segregation energy is a form's energy less that of the guest's lowest form in the perfect crystal, so a negative one means that the interface binds it. Whether the guest would dissolve or precipitate isn't tested.", "known_errors": "In our tests on 6 cases at interfaces, twice the area moved the lowest segregation energy by 0.04 eV on average (8% of the mean size, and at most 0.11 eV), and the change in the work of separation by 0.07 eV on average (8% of the mean size, and at most 0.18 eV). Harder searches on other potentials found a form over 0.05 eV lower, in the bulk or at the interface, in none of 20 random cases, and on the faces in 4 of 20. None of those tests had a compound wire or SiO2. ", "lab_check": "Too few measurements could be compared to pass or fail our segregation energies at interfaces. Against the only one, a loosely measured enthalpy at Al's interface with Al₂O₃, r²SCAN bound the guest too weakly, by 57% of the measured size.", "clean_interface": {"method": "r²SCAN", "surface_cells_of_wire_and_partner": [14, 10], "angle_between_their_shortest_lattice_vectors_deg": 10.2, "wire_strain_percent": 0, "partner_principal_strains_percent": [3.1, -2.7], "wire_thickness_A": 14.7, "partner_thickness_A": 9.2, "wire_atoms_in_a_full_layer": 14, "wire_atoms_added_at_the_interface": 0, "wires_outer_layers": [{"atoms": 14, "spacing_from_the_partners_first_layer_A": 2.31}], "pairs_across_the_interface": {"Cu-Ta": {"shortest_A": 2.53, "within_3.62_A": {"pairs_per_nm2": 58.1, "mean_A": 2.99}}}, "work_of_separation_J_m2": 3.49, "work_of_parting_one_layer_within_the_wire_J_m2": 3.08, "found_by": "learned potentials' searches over translations and the number of the wire's atoms, with the lowest forms relaxed in r²SCAN. The orientation and termination were chosen, and the interface was kept sharp."}, "in_the_perfect_crystal": [{"form": "in place of Cu", "r²SCAN": {"site_without_the_guest": {"neighbours": "12 Cu at a mean 2.53 Å", "Voronoi_volume_A3": 11.4}, "guest_to_neighbours_A": {"Cu": [2.55, 2.55, 2.56, 2.56, 2.56, 2.56, 2.56, 2.56, 2.56, 2.56, 2.56, 2.56]}, "guest_Voronoi_volume_A3": 11.8, "largest_move_of_the_host_A": 0.03, "guest_Bader_charge_e": -0.25}}], "at_the_interface": [{"form": "in place of Cu, 1.0 Å from the plane (the roomiest site)", "such_places_per_nm2": 1.29, "r²SCAN": {"site_without_the_guest": {"neighbours": "9 Cu at a mean 2.60 Å and 4 Ta at a mean 2.98 Å", "Voronoi_volume_A3": 13.2}, "guest_to_neighbours_A": {"Ta": [2.49, 2.71, 2.95, 3.11], "Cu": [2.55, 2.55, 2.6, 2.65, 2.66, 2.7, 2.8, 2.81, 2.83]}, "guest_Voronoi_volume_A3": 13.5, "largest_move_of_the_host_A": 0.2, "guest_Bader_charge_e": -0.7, "segregation_energy_eV": -1.23}}, {"form": "in place of Cu, 1.0 Å from the plane", "such_places_per_nm2": 1.29, "r²SCAN": {"site_without_the_guest": {"neighbours": "9 Cu at a mean 2.60 Å and 4 Ta at a mean 2.97 Å", "Voronoi_volume_A3": 13.2}, "guest_to_neighbours_A": {"Ta": [2.47, 2.75, 2.99, 3.09], "Cu": [2.54, 2.58, 2.59, 2.64, 2.67, 2.68, 2.78, 2.81, 2.87]}, "guest_Voronoi_volume_A3": 13.6, "largest_move_of_the_host_A": 0.1, "guest_Bader_charge_e": -0.69, "segregation_energy_eV": -1.22}}, {"form": "in place of Cu, 1.0 Å from the plane", "such_places_per_nm2": 1.29, "r²SCAN": {"site_without_the_guest": {"neighbours": "9 Cu at a mean 2.58 Å and 3 Ta at a mean 2.84 Å", "Voronoi_volume_A3": 13.0}, "guest_to_neighbours_A": {"Ta": [2.52, 2.7, 2.76], "Cu": [2.54, 2.55, 2.59, 2.6, 2.72, 2.73, 2.8, 2.8, 2.83]}, "guest_Voronoi_volume_A3": 13.4, "largest_move_of_the_host_A": 0.15, "guest_Bader_charge_e": -0.7, "segregation_energy_eV": -1.21}}, {"form": "in place of Cu, 1.0 Å from the plane", "such_places_per_nm2": 1.29, "r²SCAN": {"site_without_the_guest": {"neighbours": "9 Cu at a mean 2.58 Å and 3 Ta at a mean 2.84 Å", "Voronoi_volume_A3": 12.9}, "guest_to_neighbours_A": {"Ta": [2.5, 2.71, 2.81], "Cu": [2.54, 2.56, 2.58, 2.58, 2.7, 2.76, 2.78, 2.81, 2.84]}, "guest_Voronoi_volume_A3": 13.5, "largest_move_of_the_host_A": 0.12, "guest_Bader_charge_e": -0.69, "segregation_energy_eV": -1.19}}, {"form": "in place of Cu, 1.1 Å from the plane", "such_places_per_nm2": 1.29, "r²SCAN": {"site_without_the_guest": {"neighbours": "9 Cu at a mean 2.56 Å and 3 Ta at a mean 2.91 Å", "Voronoi_volume_A3": 13.0}, "guest_off_that_site_A": 0.35, "guest_to_neighbours_A": {"Ta": [2.47, 2.74, 2.89], "Cu": [2.54, 2.57, 2.59, 2.62, 2.66, 2.71, 2.73, 2.82, 2.86]}, "guest_Voronoi_volume_A3": 13.5, "largest_move_of_the_host_A": 0.32, "guest_Bader_charge_e": -0.68, "segregation_energy_eV": -1.16}}, {"form": "in place of Cu, 1.1 Å from the plane", "such_places_per_nm2": 1.29, "r²SCAN": {"site_without_the_guest": {"neighbours": "9 Cu at a mean 2.55 Å and 3 Ta at a mean 2.89 Å", "Voronoi_volume_A3": 12.6}, "guest_to_neighbours_A": {"Cu": [2.51, 2.56, 2.56, 2.56, 2.68, 2.73, 2.73, 2.74, 2.78], "Ta": [2.51, 2.59, 3.05]}, "guest_Voronoi_volume_A3": 13.2, "largest_move_of_the_host_A": 0.19, "guest_Bader_charge_e": -0.63, "segregation_energy_eV": -1.11}}, {"form": "in place of Cu, 3.4 Å from the plane (the tightest site)", "such_places_per_nm2": 1.29, "r²SCAN": {"site_without_the_guest": {"neighbours": "12 Cu at a mean 2.52 Å", "Voronoi_volume_A3": 11.2}, "guest_to_neighbours_A": {"Cu": [2.52, 2.52, 2.53, 2.53, 2.54, 2.55, 2.55, 2.55, 2.55, 2.56, 2.58, 2.6]}, "guest_Voronoi_volume_A3": 11.7, "largest_move_of_the_host_A": 0.22, "guest_Bader_charge_e": -0.26, "segregation_energy_eV": 0.06}}], "lowest_form": {"segregation_energy_eV": {"r²SCAN": -1.23, "PBEsol": -1.18, "RPBE": -1.18}, "agreement": "The methods agree on the sign. In r²SCAN, PBEsol and RPBE the interface binds the guest. They span 0.05 eV, or 4% of the largest."}, "cohesion": {"method": "The cell is parted between its two materials by 13 Å of vacuum, with a dipole correction, and relaxed. The change in the work of separation is the guest's energy on the faces less that in its lowest form at the interface (Rice and Wang's measure), so a positive one strengthens it and a negative one embrittles it. This is ideal brittle parting, with no plasticity, and it matters only as far as the guest gathers there. r²SCAN relaxed 4 of the potential's forms on the faces. The two materials stay joined at the cell's second interface.", "lab_check": "This sort missed its lab check, of the sign of a guest's effect on adhesion. With the guest in the lowest form that counted on either face, r²SCAN (in some cases r²SCAN+rVV10) had the right sign in 12 of 13 cases where it lowers a measured adhesion, and in 6 of 11 where it raises one (3 of 11 before we found values on oxides' faces unsound, and stopped counting them). With the guest kept on the wire's face those were 9 of 13 and 9 of 11. Most of the measurements are loose, and a bare face can be far more reactive than a real one.", "doubts": ["Some of these results are doubtful; see the notes after them."], "with_the_guest_on_the_face_of_the_wire": {"form": "in place of Cu, 2.0 Å beneath the outermost plane of the face of Cu", "r²SCAN": {"site_without_the_guest": {"neighbours": "12 Cu at a mean 2.52 Å", "Voronoi_volume_A3": 11.3}, "guest_to_neighbours_A": {"Cu": [2.52, 2.52, 2.52, 2.55, 2.56, 2.56, 2.56, 2.56, 2.56, 2.58, 2.58, 2.59]}, "guest_Voronoi_volume_A3": 11.8, "largest_move_of_the_host_A": 0.09, "guest_Bader_charge_e": -0.22, "change_in_work_function_eV": 0.02, "segregation_energy_eV": 0.13}, "change_in_work_of_separation_eV_per_guest": {"r²SCAN": 1.36, "PBEsol": 1.31, "RPBE": 1.3}, "at_this_coverage": {"r²SCAN": {"J_m2": 0.28, "percent_of_the_clean_work": 8.1}}, "agreement": "The methods agree on the sign. In r²SCAN, PBEsol and RPBE it raises the work of this parting, which isn't the easiest. They span 0.06 eV, or 4% of the largest."}, "with_the_guest_on_the_face_of_the_other_material": {"form": "added, 1.7 Å beyond the outermost plane of the face of Ta", "r²SCAN": {"guest_to_neighbours_A": {"Ta": [2.43, 2.43, 2.74, 2.74]}, "largest_move_of_the_host_A": 0.12, "guest_Bader_charge_e": -1.03, "change_in_work_function_eV": -0.37, "segregation_energy_eV": -1.26}, "change_in_work_of_separation_eV_per_guest": {"r²SCAN": -0.03, "PBEsol": 0.24}, "at_this_coverage": {"r²SCAN": {"J_m2": -0.01, "percent_of_the_clean_work": -0.2}}}, "notes_on_the_results": {"doubts": ["The clean Cu parts more easily within itself, so this isn't where the joint would break, and its own atoms may also gain by staying on the other face."]}}, "structure": {"about": "The lowest form at the interface, relaxed in r²SCAN, in Å, from the guest outwards. The interface is normal to z.", "cell": [[7.585, 4.379, 0.0], [-2.528, 8.758, 0.0], [0.913, 1.747, 23.986]], "atoms": "Ru 0.00 0.00 0.00; Ta 1.43 0.31 2.01; Cu -1.18 -2.25 -0.21; Cu -2.51 0.16 -0.40; Cu 1.31 2.23 -0.26; Cu -1.16 2.31 -0.58; Cu 1.66 -2.07 -0.26; Cu 0.18 -1.42 -2.29; Ta -1.77 -0.56 1.97; Cu -1.09 0.76 -2.46; Cu 2.80 0.14 -0.26; Cu 1.41 0.76 -2.34; Ta -0.79 2.09 1.92; Ta 0.41 -2.34 2.01; Cu -2.35 -1.40 -2.39; Cu 2.73 -1.37 -2.41; Cu 0.20 2.94 -2.57; Cu -3.66 -2.05 -0.31; Cu 0.32 -4.20 -0.36; Cu -3.56 2.34 -0.43; Ta -0.20 -0.12 4.31; Ta 2.48 2.97 1.98; Ta 3.73 -1.40 1.95; Cu 0.20 4.39 -0.64; Cu -1.09 -3.58 -2.40; Cu -3.63 0.82 -2.49; Cu 1.46 -3.54 -2.52; Cu -2.35 3.04 -2.54; Cu -1.08 -0.68 -4.48; Cu 4.08 -2.24 -0.47; Cu 2.68 2.97 -2.42; Cu 3.98 0.81 -2.39; Ta -2.86 -3.17 1.99; Cu 1.43 -0.68 -4.44; Ta -4.13 1.20 1.93; Cu 0.20 1.50 -4.54; Cu -2.33 -4.41 -0.31; Ta 0.81 2.52 4.25; Ta 2.07 -1.88 4.27; Ta 0.22 4.75 1.87; Cu 2.62 4.41 -0.36; Ta -2.48 1.64 4.22; Ta -1.22 -2.76 4.30; Cu 0.17 -2.85 -4.49; Cu -2.32 1.53 -4.54; Ta 3.07 0.76 4.29; Ta -0.64 -4.94 1.93; Cu 2.70 1.51 -4.47; Ta -3.47 -0.99 4.25; Cu -3.60 -0.67 -4.50; Cu -2.36 -2.86 -4.47; Cu 1.47 5.17 -2.57; Cu -1.06 3.73 -4.57; Cu 2.72 -2.83 -4.55; Cu 3.97 -0.65 -4.50; Cu 1.48 3.71 -4.57; Ta -1.46 4.25 4.19; Cu 0.19 0.06 -6.57; Cu -2.34 -5.76 -2.50; Ta 1.43 0.32 6.61; Cu -4.84 1.54 -4.57; Cu -1.08 -5.02 -4.55; Ta -1.85 -0.57 6.59; Ta 1.82 5.15 4.22; Ta -0.85 2.07 6.54; Cu -1.08 -2.12 -6.55; Cu -2.32 0.08 -6.58; Ta 0.42 -2.30 6.60; Cu 1.44 -2.12 -6.55; Cu -1.04 2.27 -6.62; Cu 2.70 0.07 -6.54; Cu 1.48 2.26 -6.61; Ta -2.23 -5.37 4.25; Ta 2.45 2.95 6.57; Ta 3.70 -1.44 6.57; Cu -3.61 -2.12 -6.55; Ta -4.12 1.19 6.53; Cu -3.57 2.27 -6.61; Cu 0.21 -4.30 -6.58; Ta -2.86 -3.20 6.61; Cu 0.22 4.46 -6.61; Cu 4.00 -2.12 -6.59; Ta 0.16 4.70 6.53; Cu -2.35 -4.31 -6.56; Cu -4.83 0.08 -6.62; Ta -0.59 -4.93 6.54; Cu 0.20 -1.39 -8.62; Cu -1.05 0.82 -8.67; Cu 1.47 0.81 -8.66; Ta -0.23 -0.09 8.92; Cu -2.33 -1.36 -8.61; Cu 2.72 -1.40 -8.59; Cu 0.23 3.00 -8.70; Ta 0.78 2.54 8.85; Ta 2.07 -1.88 8.87; Ta -2.52 1.63 8.81; Cu -1.06 -3.59 -8.60; Ta -1.20 -2.77 8.93; Ta 3.06 0.74 8.90; Cu -3.55 0.82 -8.71; Cu 1.49 -3.59 -8.63; Cu -2.29 3.00 -8.68; Ta -3.54 -1.01 8.85; Cu 2.76 3.01 -8.69; Ta -1.47 4.25 8.82; Cu -3.61 -3.57 -8.58; Cu 1.50 5.18 -8.67; Ta 1.81 5.13 8.83; Ta -2.22 -5.40 8.87; Cu -2.31 -5.78 -8.63; Cu -1.04 -0.63 -10.68; Cu 1.50 -0.68 -10.67; Cu 0.23 1.54 -10.77; Cu 0.23 -2.89 -10.63; Cu 2.78 1.56 -10.73; Cu -2.29 1.57 -10.84; Cu -2.32 -2.82 -10.58; Cu -1.18 1.92 11.04; Cu 3.98 -0.66 -10.59; Cu 2.74 -2.86 -10.68; Cu -3.54 -0.61 -10.81; Cu -2.48 -0.27 11.12; Cu -0.08 -0.43 11.42; Cu 1.25 1.71 11.24; Cu -1.04 3.73 -10.78; Cu 2.34 -0.43 11.23; Cu 0.99 -2.66 11.13; Cu 1.49 3.72 -10.79; Cu 0.00 4.11 11.05; Cu -1.45 -2.51 11.44; Cu -1.05 -5.07 -10.68; Cu -3.98 1.74 11.05; Cu -4.85 1.52 -10.77; Cu 3.73 1.88 11.22; Cu 2.46 3.93 11.12; Cu -2.82 3.93 11.04; Cu 4.83 -0.26 11.27; Cu 1.13 6.31 11.14"}, "run_times": ["relaxations with the learned potential PET-MAD, which propose the guest's sites, 3 runs (108 to 138 atoms): 127 to 247 s each on 16 vCPUs (AMD EPYC).", "r²SCAN relaxation, 6 runs (108 to 138 atoms): 95 to 654 s each on 8 vCPUs (AMD EPYC, Intel Xeon).", "r²SCAN single point, with a search for lower electronic states, in the DFT code (108 atoms): 354 s on 16 vCPUs (AMD EPYC).", "r²SCAN single point, with a search for lower electronic states, in the DFT code, 12 runs (108 to 139 atoms): 28 to 80 s each on one H200.", "PBEsol stresses of the perfect crystal, for its lattice, in the DFT code (1 atoms): 4 s on 16 vCPUs (AMD EPYC).", "PBEsol single point, with a search for lower electronic states, in the DFT code, 2 runs (108 atoms): 319 to 565 s each on 8 vCPUs (AMD EPYC).", "RPBE stresses of the perfect crystal, for its lattice, in the DFT code (1 atoms): 5 s on 16 vCPUs (AMD EPYC).", "RPBE single point, with a search for lower electronic states, in the DFT code, 2 runs (108 atoms): 466 to 758 s each on 8 vCPUs (AMD EPYC).", "r²SCAN relaxation, 10 runs (138 to 139 atoms): 668 to 1,865 s each on 16 vCPUs (AMD EPYC, Intel Xeon).", "PBEsol single point, with a search for lower electronic states, in the DFT code, 4 runs (138 to 139 atoms): 30 to 37 s each on one H200.", "PBEsol single point, with a search for lower electronic states, in the DFT code, 2 runs (138 atoms): 29 to 37 s each on one H100.", "RPBE single point, with a search for lower electronic states, in the DFT code, 5 runs (138 to 139 atoms): 30 to 44 s each on one H200.", "RPBE single point, with a search for lower electronic states, in the DFT code (138 atoms): 28 s on one H100.", "r²SCAN relaxation, 3 runs (138 atoms): 16 to 27 s each on one H200.", "r²SCAN single point, with a search for lower electronic states, in the DFT code (138 atoms): 87 s on one H100."]}